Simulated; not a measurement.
{"formula": "Ba4InSbO8", "space_group": "Cmmm", "property": "Raman spectrum", "method": {"name": "harmonic modes at Γ, from force constants, Born charges and Raman tensors by perturbation theory in r²SCAN, with Placzek's formula for a powder's areas at 532 nm and 300 K, off resonance", "program": "The DFT code, with our own scripts for the modes, their symmetries and their areas", "known_error": "In our tests on 40 insulators, half of 110 measured Raman lines were met within 1.4%, and nine in ten within 7%; the line of largest area was the one that is measured strongest in 8 of 10 crystals (whose spectra we took from memory), and no efficiency was set against a measured one."}, "notes": ["Strongest means of largest area. Widths aren't calculated, and a narrow line may stand taller.", "Only a few kinds of bond are examined in naming a mode's motion, so it may also stretch others.", "The values leave out spin–orbit coupling.", "The remaining notes are on the crystal's structure and ground state.", "The gap in r²SCAN is typically 20 to 30% too narrow, by our tests."], "caution": "Some of these results are doubtful; see the notes after them.", "structure": {"cell": {"a": 5.903, "b": 13.291, "c": 5.919}, "sites": [["Ba", "4i", 0, 0.3538, 0], ["Ba", "4j", 0, 0.1457, 0.5], ["In", "2a", 0, 0, 0], ["Sb", "2c", 0.5, 0, 0.5], ["O", "4i", 0, 0.1598, 0], ["O", "4j", 0, 0.348, 0.5], ["O", "8o", 0.2608, 0, 0.2641]], "relaxed_in": "r²SCAN", "starting_structure": "a calculated one from the Materials Project"}, "values": {"lines_allowed_by_symmetry": 18, "strongest_line_cm-1": 528, "strongest_line_percent_of_area": 43, "strongest_line_efficiency_1e-9_per_cm_per_sr": 140, "total_efficiency_1e-9_per_cm_per_sr": 330, "lines": [{"frequency_cm-1": 65, "symmetry": "B3g", "area_percent_of_strongest": "<1", "kinetic_energy_and_motion": "Ba 68%, O 32%"}, {"frequency_cm-1": 81, "symmetry": "B1g", "area_percent_of_strongest": 1, "kinetic_energy_and_motion": "Ba 85%, O 15%"}, {"frequency_cm-1": 93, "symmetry": "B3g", "area_percent_of_strongest": 5, "kinetic_energy_and_motion": "Ba 91%"}, {"frequency_cm-1": 95, "symmetry": "B1g", "area_percent_of_strongest": 2, "kinetic_energy_and_motion": "Ba 86%"}, {"frequency_cm-1": 121, "symmetry": "B3g", "area_percent_of_strongest": "<1", "kinetic_energy_and_motion": "O 60%, Ba 40%"}, {"frequency_cm-1": 126, "symmetry": "Ag", "area_percent_of_strongest": 5, "kinetic_energy_and_motion": "Ba 100%"}, {"frequency_cm-1": 143, "symmetry": "B2g", "area_percent_of_strongest": "<1", "kinetic_energy_and_motion": "O 100%"}, {"frequency_cm-1": 154, "symmetry": "Ag", "area_percent_of_strongest": 25, "kinetic_energy_and_motion": "Ba 100%"}, {"frequency_cm-1": 164, "symmetry": "B1g", "area_percent_of_strongest": "<1", "kinetic_energy_and_motion": "O 74%, Ba 26%"}, {"frequency_cm-1": 212, "symmetry": "B3g", "area_percent_of_strongest": "<1", "kinetic_energy_and_motion": "O 99%"}, {"frequency_cm-1": 220, "symmetry": "B1g", "area_percent_of_strongest": "<1", "kinetic_energy_and_motion": "O 97%"}, {"frequency_cm-1": 349, "symmetry": "B3g", "area_percent_of_strongest": 3, "kinetic_energy_and_motion": "O 100%"}, {"frequency_cm-1": 351, "symmetry": "B1g", "area_percent_of_strongest": 3, "kinetic_energy_and_motion": "O 100%"}, {"frequency_cm-1": 378, "symmetry": "Ag", "area_percent_of_strongest": 2, "kinetic_energy_and_motion": "O 100%"}, {"frequency_cm-1": 449, "symmetry": "Ag", "area_percent_of_strongest": 11, "kinetic_energy_and_motion": "O 100%; stretches In–O"}, {"frequency_cm-1": 528, "symmetry": "Ag", "area_percent_of_strongest": 100, "kinetic_energy_and_motion": "O 100%; stretches Sb–O"}, {"frequency_cm-1": 531, "symmetry": "B2g", "area_percent_of_strongest": 4, "kinetic_energy_and_motion": "O 100%; stretches Sb–O and In–O"}, {"frequency_cm-1": 710, "symmetry": "Ag", "area_percent_of_strongest": 68, "kinetic_energy_and_motion": "O 100%; stretches Sb–O and In–O"}], "optical_modes_by_where_symmetry_allows_them": {"Raman": "6Ag + 5B1g + 2B2g + 5B3g", "infrared": "7B1u + 6B2u + 7B3u", "neither Raman nor infrared": "Au"}, "mean_electronic_permittivity": 3.97}, "ground_state": {"method": "r²SCAN", "program": "dft", "energy_above_hull_meV_per_atom": 0, "magnetic_order": "none"}, "notes_on_the_results": {"notes": ["The line at 710 cm⁻¹ is 68% as strong as the strongest, so the calculation's error could make them change places.", "In the vibration at 528 cm⁻¹, with the largest move of an atom taken as 0.1 Å, the first-order changes of length include −0.01 to +0.10 Å for Sb–O (1.99 to 2.02 Å long, and changing most at 2.02), +0.01 to +0.06 Å for In–O (2.12 to 2.19 Å long, and changing most at 2.12) and −0.10 to 0.00 Å for Ba–O (2.58 to 2.97 Å long, and changing most at 2.69).", "For the three strongest lines, the sites with at least 15% of the kinetic energy are: O2 (73%) and O1 (25%) in the Ag line at 528 cm⁻¹; O3 (91%) in the Ag line at 710 cm⁻¹; Ba1 (60%) and Ba2 (40%) in the Ag line at 154 cm⁻¹. An element's sites are numbered in the structure's order.", "A separate calculation of its harmonic spectrum, by frozen waves, found no imaginary mode at its own wavevectors."]}, "run_times": {"this_property": ["r²SCAN DFPT Γ-point phonons, permittivity and Born charges with their ground state (14 atoms, 36 k-points, further k-points of its own for the field's response): 1.8 min on 4 vCPUs (Intel Xeon Platinum 8488C).", "r²SCAN DFPT Raman tensors and χ⁽²⁾ with their ground state (14 atoms, 3×3×3 k-mesh, 4×4×4 k-mesh for the density and further k-points of its own for the field's response): 74 s on 16 vCPUs (Intel Xeon).", "Together these used 27 vCPU-minutes."]}}